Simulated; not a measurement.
{"formula": "Sr2CuNpS5", "space_group": "Cmc2_1", "property": "refractive index and optical absorption", "method": {"name": "r²SCAN by independent particles, moved to HSE06's gap, without excitons, local fields, phonons or spin–orbit coupling", "program": "dft", "known_error": "In our test on PbTe, whose gap spin–orbit coupling nearly closes, this method falsely made it a solar cell of 28% efficiency."}, "notes": ["In a magnet one shift for all transitions is crude, and those within an ion's own shell, which colour many such crystals, are missing. With Np, spin–orbit coupling could lower the edge by anything from almost nothing to about 1.2 eV, and no value from this spectrum is corrected for that. If p, d or f levels of Np form a band edge, spin–orbit coupling mixes them, which can brighten a weak or forbidden transition, though not one that parity forbids. r²SCAN misplaces the f levels of Np, so the transitions from or to them are unreliable.", "Spin–orbit coupling, which is left out, splits a partly filled f shell, and may change the gap and this spectrum markedly.", "The onsets share the error of HSE06's gap. We have no test on such magnets, and in our tests on four magnetic dioxides of actinides HSE06 missed the measured gap by 0.3 eV on average.", "Coordinates of k are in the reciprocal axes of the conventional cell.", "The remaining notes are on the crystal's structure and ground state.", "A partly filled 5f shell has several states in r²SCAN, and a calculation can end in one that is up to 0.1 eV per atom above the lowest, with another gap and another ranking of the magnetic orders.", "The ground state's moments on neptunium are the spins alone, without the orbital moments that spin–orbit coupling brings. The real moments on neptunium, and their order, may be quite different, or they may vanish.", "r²SCAN puts the filled 5f levels of neptunium too high and the empty ones too low, so the real gap may be much wider than r²SCAN's.", "With spin–orbit coupling a gap in r²SCAN is usually too narrow, so it needn't be nearer the real one than the gap without.", "r²SCAN can choose the wrong magnetic order, or give one to a crystal that really has none."], "caution": "Some of these results are doubtful; see the notes after them.", "structure": {"cell": {"a": 4.006, "b": 17.054, "c": 12.376}, "sites": [["Sr", "4a", 0, 0.1111, 0], ["Sr", "4a", 0, 0.1173, 0.3608], ["Cu", "4a", 0, 0.4351, 0.2643], ["Np", "4a", 0, 0.1992, 0.6702], ["S", "4a", 0, 0.0491, 0.6729], ["S", "4a", 0, 0.2968, 0.0243], ["S", "4a", 0, 0.3035, 0.318], ["S", "4a", 0, 0.3511, 0.6785], ["S", "4a", 0, 0.501, 0.4218]], "relaxed_in": "r²SCAN", "starting_structure": "a calculated one from the Alexandria database"}, "values": {"refractive_index_at_long_wavelengths": 3.14, "electronic_permittivity": 9.84, "refractive_index_at_589_nm": 2.4, "refractive_index_at_589_nm_by_polarisation": {"along a": 2.34, "along b": 2.44, "along c": 2.42}, "birefringence_at_long_wavelengths": 0.373, "birefringence_at_589_nm": 0.1, "abbe_number": null, "onset_of_direct_absorption_at_1_per_μm_eV": 0.79, "onset_above_band_gap_eV": 0.19, "onset_of_direct_absorption_at_10_per_μm_eV": 0.91, "direct_absorption_at_589_nm_per_μm": 12, "efficiency_of_an_ideal_solar_cell_0.5_μm_thick_by_direct_absorption_percent": 16.8}, "ground_state": {"method": "r²SCAN", "program": "dft", "energy_above_hull_meV_per_atom": 45, "magnetic_order": "antiferromagnetic"}, "notes_on_the_results": {"notes": ["Spin–orbit coupling takes much of r²SCAN's gap, so this spectrum, which lacks it, may be far from the real one.", "Every transition is moved up by 0.19 eV, which makes the least direct gap 0.79 eV, as in HSE06. The band gap in HSE06 is 0.60 eV, and without phonons nothing is absorbed between the two.", "The transition across r²SCAN's least direct gap, at a point near k = (0.11, 0.94, 0.17), is weak: its Kane energy 2|p|²/m is 0.11 eV, as a mean over polarisations (0.15 along a, 0.17 along b and 0.02 along c). No transition at that point up to 3.0 eV higher has a mean Kane energy of 1 eV.", "Up to 8 eV, the mean ε₂, smoothed by 0.1 eV, has peaks of 8.8 at 1.0 eV and 3.7 at 3.1 eV.", "Light of 589 nm lies above the direct gap, so the index there is the real part of a complex one, which we haven't tested and which can change fast with the wavelength. The mean index rises by 0.0458 from 656 to 486 nm, for an Abbe number of 30.6, which doesn't count, since the crystal absorbs at or near those wavelengths.", "Sunlight (AM1.5G) offers 62.0 mA/cm² above the band gap of 0.60 eV, of which a film 500 nm thick on a mirror, with no reflection at its front, absorbs 54.8 by direct transitions. With only the radiative loss of a perfect absorber with that gap, a film's efficiency would be 16.8%."]}, "run_times": {"this_property": ["HSE06 single point with band energies, 2 runs (18 atoms, 20 k-points, spin-polarised): 23 min (bands at 5 k-points) and 26 min (bands at 6 k-points) on 16 vCPUs (Intel Xeon).", "PBEsol+U single point, 2 runs (18 atoms, 10 k-points, spin-polarised): 51 s to 7.1 min each on 4 vCPUs (Intel Xeon).", "PBEsol+U search for the lowest filling of the orbitals (18 atoms, 10 k-points, spin-polarised, light settings): 6.5 min on 4 vCPUs (Intel Xeon).", "r²SCAN single point with independent-particle optics, 2 runs (18 atoms, 120 k-points, spin-polarised): 3.6 min (1 k-point for the optics, 71 empty bands) and 46 min (123 empty bands, k·p interpolation between the k-points) on 16 vCPUs (Intel Xeon).", "Together these used 27 vCPU-hours."]}}